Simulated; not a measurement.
{"formula": "Co2PdSe6", "space_group": "C2/m", "property": "Bader charges", "method": {"name": "r²SCAN+rVV10, with Bader's analysis of the density", "program": "our DFT code", "known_error": "In our tests on over 100 crystals, our DFT code's and VASP's mean charges of an element differed by 0.01 e in the median, and by about 0.3 e at most, in perchlorates, where our DFT code's match a calculation with all the electrons."}, "notes": ["Sites are numbered by element in the order of the structure's list, and are given only where an element's atoms differ by 0.05 e or more.", "A Bader charge is not an oxidation state: in a salt it's usually smaller, and in an alloy it also counts how the atoms share the space.", "Our own script averages the atoms' charges, and gives any maximum of the density on a bond between two like atoms of a non-metal or metalloid to those atoms.", "Electrons between the atoms, as in an electride, count as an atom's unless the density has a maximum there."], "structure": {"cell": {"a": 10.46, "b": 3.661, "c": 10.525, "beta": 118.37}, "sites": [["Co", "4i", 0.3328, 0, 0.6611], ["Pd", "2a", 0, 0, 0], ["Se", "4i", 0.11, 0, 0.4476], ["Se", "4i", 0.228, 0, 0.2347], ["Se", "4i", 0.4397, 0, 0.1252]], "relaxed_in": "r²SCAN+rVV10", "starting_structure": "a calculated one from the Alexandria database"}, "values": {"mean_charges_e": {"Co": 0.55, "Pd": 0.27, "Se": -0.23}, "charges_of_unlike_sites_e": {"Se1": -0.28, "Se2": -0.22, "Se3": -0.19}, "mean_basin_volumes_Å3": {"Co": 10.4, "Pd": 15.6, "Se": 23.5}}, "ground_state": {"method": "r²SCAN+rVV10", "program": "our DFT code", "energy_above_hull_meV_per_atom": 72, "magnetic_order": "none"}, "run_times": {"this_property": ["Our DFT code, r²SCAN+rVV10 single point with Bader charges (9 atoms, 480 k-points): 16 s on 16 vCPUs (AMD EPYC)."]}}